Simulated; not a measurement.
{"formula": "CeEuB8", "space_group": "Cmmm", "property": "orbital make-up of the electronic states", "method": {"name": "r²SCAN, with Löwdin's projections of the states", "program": "our DFT code", "known_error": "In our tests on 61 crystals, our DFT code and VASP agreed within 0.05 eV on a centre and 1 point on a share nine times in ten, but another choice of orbitals often changes a share by 10 to 60% of itself, and typically moves a centre by 0.1 eV, or by 0.3 for an early metal's d and 0.7 for a metal's p."}, "notes": ["Our DFT code projects the states on free atoms' orbitals, made orthogonal by Löwdin's method, and our own script averages over energy, so counts and shares are approximate.", "A shell's centre is the mean energy of the middle 80% of its filled states, over all its element's atoms, and its marks are the means around their 10% and 90% points. Its count includes its share of the bonds, so a formally empty shell has one too.", "Energies are from the Fermi level, and states are counted down to −12 eV, or −17 for Ce 5d, Eu 5d and B 2p. A shell may have gaps between its marks, so its centre is a mean and needn't be a level. Weight in a distant band can pull a mark far out, and the centre too.", "Densities of states are of both spins, and are converged to about 5%, except beside narrow peaks and in dips. Those at the Fermi level are averaged over about 0.1 eV, so beside a steep edge they take in its tail.", "The rest of the states lies in shells that aren't named, such as most elements' outer s, or in no orbital, as between the atoms. Most metals' empty p shells aren't projected on, so their neighbours' counts and shares take in part of that weight.", "The d shells of Ce and Eu are wide enough to take in part of the neighbours' states, so their weight in the filled states and at the Fermi level can be too high.", "These states are calculated without spin–orbit coupling, which would split Ce 4f and Eu 4f.", "The remaining notes are on the crystal's structure and ground state.", "r²SCAN leaves the 4f electron of trivalent Ce at the Fermi level, which can make an insulator a metal. A partly filled 4f shell has several states in r²SCAN, and a calculation can end in one that is up to 0.1 eV per atom above the lowest. r²SCAN puts Eu's filled 4f levels too high, which narrows the gap of a compound of divalent Eu or closes it, and its volume can be 5% too small. It also binds trivalent Eu too weakly, by about 0.6 eV for each Eu atom beyond its usual error, in our test against measurement.", "r²SCAN can choose the wrong magnetic order in a metal."], "structure": {"cell": {"a": 10.163, "b": 10.173, "c": 4.086}, "sites": [["Ce", "4g", 0.1859, 0, 0], ["Eu", "4i", 0, 0.3154, 0], ["B", "4h", 0.4109, 0, 0.5], ["B", "4j", 0, 0.0872, 0.5], ["B", "8m", 0.25, 0.25, 0.2032], ["B", "8q", 0.1437, 0.1814, 0.5], ["B", "8q", 0.1819, 0.3571, 0.5]], "relaxed_in": "r²SCAN", "starting_structure": "a guess, made by putting other elements into another crystal's structure, and relaxing or resizing it with learned potentials"}, "values": {"filled_shells": {"Ce 5d": {"electrons_per_atom": 2.1, "centre_eV": -3.87, "lower_mark_eV": -9.4, "upper_mark_eV": -0.6}, "Ce 4f": {"electrons_per_atom": 1.0, "centre_eV": -0.97, "lower_mark_eV": -3.7, "upper_mark_eV": -0.1}, "Eu 5d": {"electrons_per_atom": 1.7, "centre_eV": -4.21, "lower_mark_eV": -9.9, "upper_mark_eV": -0.6}, "Eu 4f": {"electrons_per_atom": 6.7, "centre_eV": -0.49, "lower_mark_eV": -0.8, "upper_mark_eV": -0.3}, "B 2p": {"electrons_per_atom": 2.3, "centre_eV": -4.7, "lower_mark_eV": -10.3, "upper_mark_eV": -1.6}}, "states_at_the_fermi_level_per_eV_per_atom": 0.31, "mean_states_per_eV_per_atom_in_ranges_from_the_fermi_level": {"−1.5 to 0 eV": 0.65, "−0.3 to 0 eV": 0.42, "0 to 0.3 eV": 0.57, "0 to 1.5 eV": 0.96}, "shares_at_the_fermi_level_percent": {"Ce 4f": 48, "Eu 4f": 19, "B 2p": 18, "Eu 5d": 7, "Ce 5d": 6, "the rest": 2}, "states_at_the_fermi_level_per_eV_per_atom_of_its_element": {"Ce 5d": 0.19, "Ce 4f": 1.47, "Eu 5d": 0.21, "Eu 4f": 0.57, "B 2p": 0.068}}, "ground_state": {"method": "r²SCAN", "program": "our DFT code", "energy_above_hull_meV_per_atom": 0, "magnetic_order": "antiferromagnetic"}, "notes_on_the_results": {"notes": ["Within 1.5 eV of the Fermi level the density of states, per eV and atom and averaged over about 0.1 eV, is highest (2.41) at −0.50 eV. It stays above half of that from −0.62 to −0.33 eV. Within 1.5 eV of the Fermi level it is lowest (0.15) at −1.30 eV."]}, "run_times": {"this_property": ["Our DFT code, r²SCAN single point with density of states (20 atoms, 225 k-points, 1,296-point k-mesh for the density of states, spin-polarised): 2.4 min on 16 vCPUs (Intel Xeon)."]}}